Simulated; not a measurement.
{"reaction": "TiF4(NHMe2) → TiF4 + HNMe2", "what": "Loss of NHMe2 from (dimethylamine)tetrafluorotitanium as a neutral molecule, in the gas", "ligands": {"NHMe2": "dimethylamine"}, "about": "Each species is calculated as one uncharged molecule in vacuum, in its lowest form found, whatever its form in a real solid, liquid or vapour. Molecules are chosen to fill series, and some have never been made.", "series": ["Loss of NHMe2 from MF4(NHMe2) as a neutral molecule, in the gas", "Loss of L from TiF4L as a neutral molecule, in the gas", "Loss of NHMe2 from Ti(NHMe2)Z4 as a neutral molecule, in the gas"], "method": {"program": "The DFT code, in Gaussian basis sets, with all electrons and scalar relativity (X2C).", "structures": "Shapes, conformers and spins were searched with the learned potential OrbMol-v2. The lowest few of each spin were then relaxed in PBE0-D3(BJ), which also gave the harmonic vibrations. That used x2c-TZVPPall on C and H, and the energies' basis on other atoms.", "energies": "Single points on those structures, each with a search for lower electronic states, in x2c-TZVPPall (quadruple zeta from K on) with added diffuse functions, and with no counterpoise correction. Open shells are unrestricted, and so is a singlet where that lowers it. Each species has the spin that is lowest in ωB97M-V, which is the main method. ωB97M(2) is a double hybrid.", "CCSD(T)": "On restricted Hartree–Fock orbitals, in x2c-TZVPPall, plus MP2's change on going to x2c-QZVPPall with added diffuse functions. Hf to Hg instead have cc-pwCVTZ-PP and cc-pwCVQZ-PP, with core potentials. The valence is correlated, with any shells just under it, and the rest is frozen. It isn't extrapolated to a complete basis.", "thermal_terms": "An ideal gas at 1 bar, of rigid rotors with PBE0-D3(BJ)'s unscaled harmonic vibrations. The entropy of modes under about 100 cm⁻¹ is damped by Grimme's formula. Only one conformer counts, so entropies and free energies of floppy molecules are rough. All the methods share these terms, and the spin–orbit shift.", "charges_and_bond_orders": "Intrinsic charges and spin populations come from the DFT code's own form of intrinsic atomic orbitals, and bond orders are Wiberg–Mayer indices in similar orbitals.", "spin_orbit_coupling": "Only degenerate radicals' first-order lowering is counted, from their PBE0 orbitals, or for a free atom from the DFT code's built-in PBE atom."}, "check_against_measurements": "This reaction counts as unchecked, as the check had too few cases like it. On 25 measured binding enthalpies of neutral ligands (mostly CO on transition metals, and amines and ethers on group 13), ωB97M-V is off by a mean of 13 kJ/mol (12%), and misses the marks that were set beforehand.", "check_of_the_search": "Of 139 random reactions that were searched again, with 2.5 times the effort and other random starts, 0 of 263 species and 2 of 32 saddles came out over 4 kJ/mol lower. The largest fall in a barrier was 41 kJ/mol (13%). The reaction enthalpies moved by a mean of 0.1 kJ/mol (0.04%). That leaves out 1 whose repeat hadn't ended.", "products_less_reactants": {"enthalpy_at_298_K_kJ_per_mol": {"ωB97M-V": 91.6, "PBE0-D3(BJ)": 87.6, "r²SCAN-D4": 92.4, "ωB97M(2)": 94.7, "CCSD(T)": 102.7}, "agreement": "The 5 values agree on its sign. They span 15 kJ/mol, or 17% of ωB97M-V's.", "its_parts_kJ_per_mol": {"ωB97M-V electronic energy": 100.2, "spin–orbit shift": 0.0, "PBE0-D3(BJ) zero-point energy": -9.3, "heating to 298 K": 0.7}, "PBE0-D3(BJ)_entropy_at_298_K_J_per_mol_K": 156, "ωB97M-V_Gibbs_energy_at_1_bar_kJ_per_mol": {"298 K": 45, "500 K": 12, "700 K": -20}, "D3(BJ)_dispersion's_part_of_PBE0's_value_kJ_per_mol": 13.8}, "the_broken_bond_in_PBE0-D3(BJ)": {"ligand": "NHMe2", "distances_Å": {"Ti–N": 2.294}, "bond_order": 0.29, "relaxed_force_constant_N_per_m": 83, "ligand's_intrinsic_charge_e": 0.18, "ligand's_Bader_charge_e": 0.12, "electronic_energy_to_part_the_unrelaxed_fragments_kJ_per_mol": 134, "their_relaxation_afterwards_kJ_per_mol": {"the rest": -35, "the ligand": -2}}, "ceilings_on_the_rate": {"method": "A rough ceiling, as no path was searched: the equilibrium constant, times the rate at which the two products would rejoin if every collision of hard spheres 5 Å across did so, and at most kT/h. A barrier to rejoining, a change of spin or the need to line up makes the real rate lower, perhaps by powers of ten. It's the forward rate alone, in the high-pressure limit, so a small molecule at a reactor's pressure can be far slower, and a surface far faster. The rates aren't checked against measurements, and an error of 10 kJ/mol changes one 8-fold at 300 °C. The methods share their entropies, whose error can be tenfold too, and isn't in the spread.", "200 °C": {"log10_of_the_rate_per_s": {"ωB97M-V": 8.0, "PBE0-D3(BJ)": 8.4, "r²SCAN-D4": 7.9, "ωB97M(2)": 7.6, "CCSD(T)": 6.8}, "spread_across_methods_in_powers_of_ten": 1.7, "in_ωB97M-V": {"set_by": "the products' parting", "ΔH_kJ_per_mol": 89, "log10_of_the_prefactor_of_exp(−ΔH/RT)_per_s": 17.8}}, "300 °C": {"log10_of_the_rate_per_s": {"ωB97M-V": 9.7, "PBE0-D3(BJ)": 10.1, "r²SCAN-D4": 9.7, "ωB97M(2)": 9.5, "CCSD(T)": 8.7}, "spread_across_methods_in_powers_of_ten": 1.4, "in_ωB97M-V": {"set_by": "the products' parting", "ΔH_kJ_per_mol": 88, "log10_of_the_prefactor_of_exp(−ΔH/RT)_per_s": 17.7}}, "400 °C": {"log10_of_the_rate_per_s": {"ωB97M-V": 10.9, "PBE0-D3(BJ)": 11.3, "r²SCAN-D4": 10.9, "ωB97M(2)": 10.7, "CCSD(T)": 10.1}, "spread_across_methods_in_powers_of_ten": 1.2, "in_ωB97M-V": {"set_by": "the products' parting", "ΔH_kJ_per_mol": 86, "log10_of_the_prefactor_of_exp(−ΔH/RT)_per_s": 17.6}}}, "species": [{"species": "TiF4(NHMe2)", "name": "(dimethylamine)tetrafluorotitanium", "formula": "C2H7F4NTi", "spin": "singlet", "starts_relaxed": {"by the learned potential": 40, "by DFT, until clearly higher": 2}, "in_PBE0-D3(BJ)": {"bonds_to_the_centre": [{"ligand": "F", "count": 4, "distances_Å": {"Ti–F": 1.769}, "bond_order": 0.82, "relaxed_force_constant_N_per_m": 392, "ligand's_intrinsic_charge_e": -0.49}, {"ligand": "NHMe2", "count": 1, "distances_Å": {"Ti–N": 2.294}, "bond_order": 0.29, "relaxed_force_constant_N_per_m": 83, "ligand's_intrinsic_charge_e": 0.18}], "angles_degrees": {"F–Ti–F": [98, 99, 116, 119], "F–Ti–N": [82, 180]}, "centre's_charge_e": {"intrinsic": 1.76, "Bader": 2.48}, "dipole_moment_D": 5.39, "highest_filled_level_eV": -8.86, "orbital_gap_eV": 6.65, "zero_point_energy_kJ_per_mol": 277.3, "entropy_at_298_K_J_per_mol_K": 422, "strongest_harmonic_infrared_bands_[cm⁻¹,km/mol]": [[279, 54], [726, 360], [754, 470], [941, 47], [3041, 79]], "atoms_Å": "Ti 0.000 0.000 0.000; F -1.016 -1.243 -0.744; F -0.579 0.808 1.463; F 1.089 0.933 -1.034; F 1.192 -1.066 0.745; C -1.550 1.293 -2.430; N -1.558 1.377 -0.969; C -2.901 1.167 -0.425; H -1.812 0.277 -2.724; H -0.553 1.521 -2.803; H -2.272 1.985 -2.876; H -1.245 2.303 -0.698; H -3.625 1.861 -0.864; H -3.214 0.148 -0.650; H -2.883 1.299 0.655"}}, {"species": "TiF4", "name": "titanium tetrafluoride", "formula": "F4Ti", "spin": "singlet", "starts_relaxed": {"by the learned potential": 16, "by DFT, until clearly higher": 3}, "in_PBE0-D3(BJ)": {"bonds_to_the_centre": [{"ligand": "F", "count": 4, "distances_Å": {"Ti–F": 1.741}, "bond_order": 0.9, "relaxed_force_constant_N_per_m": 475, "ligand's_intrinsic_charge_e": -0.45}], "angles_degrees": {"F–Ti–F": [109]}, "centre's_charge_e": {"intrinsic": 1.79, "Bader": 2.48}, "dipole_moment_D": 0.0, "highest_filled_level_eV": -12.5, "orbital_gap_eV": 9.49, "zero_point_energy_kJ_per_mol": 25.0, "entropy_at_298_K_J_per_mol_K": 307, "strongest_harmonic_infrared_bands_[cm⁻¹,km/mol]": [[219, 54], [805, 778]], "atoms_Å": "Ti 0.000 0.000 0.000; F 1.258 -0.965 -0.717; F 0.548 1.645 0.156; F -0.392 -0.633 1.573; F -1.415 -0.046 -1.013"}}, {"species": "HNMe2", "name": "dimethylamine", "formula": "C2H7N", "smiles": "CNC", "spin": "singlet"}], "run_times": ["search over shapes, conformers and spins, with the learned potential OrbMol-v2, 3 runs (5 to 15 atoms): 14 to 83 s each on 4 vCPUs (AMD EPYC).", "PBE0-D3(BJ) relaxations and vibrations, in the DFT code (15 atoms): 198 s on 8 vCPUs (AMD EPYC).", "single points in four functionals, with PBE0's charges and bond orders, in the DFT code (15 atoms): 99 s on 8 vCPUs (AMD EPYC).", "PBE0-D3(BJ) relaxations and vibrations, in the DFT code, 2 runs (5 to 10 atoms): 17 to 115 s each on 4 vCPUs (AMD EPYC).", "single points in four functionals, with PBE0's charges and bond orders, in the DFT code, 2 runs (5 to 10 atoms): 28 to 32 s each on 4 vCPUs (AMD EPYC).", "CCSD(T) in a triple-zeta basis, and MP2 in a quadruple-zeta one, in the DFT code (15 atoms): 415 s on 16 vCPUs (AMD EPYC).", "CCSD(T) in a triple-zeta basis, and MP2 in a quadruple-zeta one, in the DFT code, 2 runs (5 to 10 atoms): 11 to 19 s each on 8 vCPUs (AMD EPYC).", "PBE0-D3(BJ) single points of the two unrelaxed fragments, in the DFT code (5 atoms): 10 s on 4 vCPUs (AMD EPYC)."]}